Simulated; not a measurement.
{"material": "Fd-3m ZrMo₂(100) on I4₁md TaAs(001)", "family": "joints between two conductors", "design": {"substrate": "TaAs", "film": "ZrMo2", "fit": 1}, "method": "One abrupt interface between two stoichiometric slabs in vacuum, at 0 K, with the film strained to the substrate. Indices are on the axes of each space group's standard setting. Each crystal was relaxed beforehand in r²SCAN+rVV10 in VASP. The learned potential PET-MAD ranked its faces and endings, and with D3 chose the arrangement, and but for magnetic metals and some other magnets set the film's thinning and inner displacements and each slab's far face, which DFT holds as they are. On earlier builds of our DFT code (PAW, 480 eV, dipole correction), r²SCAN+rVV10 first relaxed up to 6 Å on each side of the interface, and the same atoms of each slab alone, for up to three pairs of endings. The reported pair is the one that then had the highest work of separation less the cost of its two cuts, which is the potential's less what the bare slabs gain in DFT. The (001) of TaAs is cut with its metal outermost. Wherever its bare slab's outer plane isn't yet wholly of As, the method starts that slab again with its outer bilayer slid and turned over, so that each Ta lies over an atom of As in the next bilayer, and each As over one of Ta. The film is then joined to the substrate again. PET-MAD, with D3, tries 48 placings of the two relaxed slabs as rigid bodies, and r²SCAN+rVV10 relaxes the best. That cell ends 0.13 J/m² below the first, so it's reported, and its positions from the learned potential are that placing's. In the reported joined cell, TaAs's outer plane is wholly of As. The other bare slab is the search's own, and may not be its lowest.", "check_against_measurements": {"summary": "The works were compared with published values for 30 pairs. The 6 pairs of solid elements, whose values rest on estimated surface energies, were 0.27 J/m² off (root mean square), but the 24 of a metal on a carbide, nitride or boride, mostly measured as liquid drops and then raised by 28% (the median by which the solid metals' calculated surface energies exceed their liquids' measured surface tensions), were 1.3 J/m² too high on average, and their differences hardly beat predicting none (1.15 against 1.26 J/m²). The work functions of 41 faces, nearly all of elements, were 0.31 eV off, and 0.11 eV too low on average. Works between other compounds, and the distance, are unchecked. About a fifth of the library was added after this comparison: most of its magnets, ordered alloys and semimetals, every crystal of over 24 atoms, and those with Pr, Nd or a noble gas.", "properties": {"work of separation": {"bar": "missed, with an error in a change of 1.18 J/m², against a bar of 0.45 and 1.44 for predicting no change", "least_change_taken_as_resolved": "1.45 J/m²"}, "contact potential": {"bar": "missed, with an error in a change of 0.41 eV, against a bar of 0.30 and 0.82 for predicting no change", "least_change_taken_as_resolved": "0.45 eV"}}}, "warnings": ["Nothing tests how far the two crystals would react in time, or whether this interface could be grown. Other faces, endings or oxygen contents can give very different values."], "caution": "Some of these results are doubtful; see the notes after them.", "substrate": {"formula": "TaAs", "space_group": "I4_1md", "lattice_lengths_A": [3.437, 3.437, 11.67], "face": "(001)", "cells_in_the_ending": 1, "outer_planes_before_relaxing": "Ta, As at 1.0 Å, Ta at 2.9 Å", "on_the_relaxed_bare_face": "each element's outermost atom lies at a depth of 0.0 Å for As and 1.1 Å for Ta", "bare_work_function_eV": 4.35}, "film": {"formula": "ZrMo2", "space_group": "Fd-3m", "lattice_lengths_A": [7.587, 7.587, 7.587], "face": "(100)", "cells_in_the_ending": 1, "outer_planes_before_relaxing": "Mo₂, Zr at 0.9 Å, Mo₂ at 1.9 Å, Zr at 2.8 Å", "on_the_relaxed_bare_face": "each element's outermost atom lies at a depth of 0.0 Å for Mo and 0.8 Å for Zr", "note": "The lattice lengths are the unstrained crystal's, and the bare levels the strained film's.", "bare_work_function_eV": 3.94}, "fit": "2 cells of ZrMo₂(100) on 5 of TaAs(001), with [010] along [2-10], in 59.1 Å² and 82 atoms; the film is strained by +1.3% and +1.3% in the plane and −1.1% along its normal", "values": {"work_of_separation_J_per_m2": 3.09, "shortest_distance_across_A": null, "contact_potential_eV": -0.41}, "standard_errors": {}, "definitions": {"work_of_separation_J_per_m2": "The energy to part the interface into two relaxed slabs, with the film still strained.", "shortest_distance_across_A": "The shortest distance between an atom of the substrate and one of the film.", "contact_potential_eV": "The film's work function less the substrate's, on the bare faces that join."}, "search": ["the learned potential PET-MAD, with D3's dispersion, relaxed 32 placings of 2 pairs of endings, and has a work of separation of 5.34 J/m² for the first joined cell, against its own bare slabs", "TaAs ends, before relaxing and in one cell of its face, in Ta, As at 1.0 Å, Ta at 2.9 Å", "ZrMo₂ ends, before relaxing and in one cell of its face, in Mo₂, Zr at 0.9 Å, Mo₂ at 1.9 Å, Zr at 2.8 Å"], "other_endings": ["ranked 0.52 J/m² behind, before the first pair was started again, was the pair with ZrMo₂ ending in Zr, Mo₂ at 0.9 Å, Zr at 1.9 Å, Mo₂ at 2.8 Å", "only the first pair of endings was started again, so the others' values aren't given"], "bonding": null, "structure": {"cell_A": [[3.437, 6.875, 0.0], [-6.875, 3.437, 0.0], [0.0, 0.0, 38.4]], "symbols": "As Ta As Ta As Ta As Ta As Ta As Ta As Ta As Ta As Ta As Ta As Ta As Ta As Ta As Ta As Ta As Ta As Ta As Ta As Ta As Ta Zr Mo Mo Zr Mo Mo Zr Mo Mo Zr Mo Mo Zr Mo Mo Zr Mo Mo Zr Mo Mo Zr Mo Mo Zr Mo Mo Zr Mo Mo Zr Mo Mo Zr Mo Mo Zr Mo Mo Zr Mo Mo", "substrate_atoms": 40, "positions_from_the_learned_potential_A": [[-3.43, 5.15, 7.56], [-1.71, 6.86, 8.51], [-3.43, 3.44, 10.52], [-1.72, 5.15, 11.5], [-1.72, 3.44, 13.41], [0.0, 5.15, 14.39], [-3.44, 5.15, 17.22], [-5.15, 6.87, 16.12], [-3.43, 8.58, 7.56], [-5.15, 3.43, 8.51], [-3.43, 6.87, 10.52], [-1.72, 8.59, 11.5], [-1.71, 6.87, 13.41], [-3.43, 1.72, 14.39], [0.0, 8.59, 17.22], [-1.72, 6.87, 16.12], [0.0, 1.71, 7.56], [-5.15, 6.86, 8.51], [-3.43, 10.31, 10.52], [-5.15, 5.15, 11.5], [-5.15, 3.44, 13.41], [-3.43, 5.15, 14.39], [-3.44, 8.59, 17.22], [-5.15, 3.43, 16.12], [0.0, 5.15, 7.56], [1.73, 6.86, 8.51], [0.0, 3.44, 10.52], [1.72, 5.15, 11.5], [-5.15, 6.87, 13.41], [-3.43, 8.59, 14.39], [0.0, 5.15, 17.22], [1.72, 6.87, 16.12], [0.0, 8.58, 7.56], [-1.71, 3.43, 8.51], [0.0, 6.87, 10.52], [-1.72, 1.72, 11.5], [1.72, 6.87, 13.41], [0.0, 1.72, 14.39], [0.0, 1.72, 17.22], [-1.72, 3.43, 16.12], [-3.78, 2.11, 30.84], [-3.26, 5.16, 30.07], [-6.03, 4.23, 30.07], [-1.21, 2.98, 29.23], [-4.21, 3.41, 28.32], [-5.07, 5.98, 28.32], [-2.06, 5.56, 27.38], [-1.64, 8.56, 26.48], [-2.49, 2.55, 26.48], [-4.64, 4.7, 25.54], [-2.49, 6.85, 24.6], [-1.63, 4.27, 24.6], [-3.78, 2.12, 23.69], [-3.34, 5.13, 22.72], [-5.94, 4.27, 22.72], [-1.2, 2.98, 21.83], [-4.2, 3.42, 20.86], [-5.08, 5.98, 20.86], [-2.06, 5.56, 19.92], [-1.62, 8.57, 19.27], [-2.25, 2.63, 19.1], [1.38, 3.83, 30.84], [1.9, 6.87, 30.07], [-0.87, 5.95, 30.07], [-2.93, 8.13, 29.23], [0.94, 5.13, 28.32], [0.08, 7.7, 28.32], [-0.34, 0.4, 27.38], [0.08, 3.41, 26.48], [-4.21, 7.71, 26.48], [0.52, 6.42, 25.54], [-0.77, 1.69, 24.6], [-3.35, 9.42, 24.6], [1.37, 3.84, 23.69], [1.81, 6.85, 22.72], [-0.78, 5.98, 22.72], [-2.92, 8.14, 21.79], [0.93, 5.13, 20.86], [0.1, 7.7, 20.86], [-0.34, 0.4, 19.92], [-0.15, 3.33, 19.1], [-4.22, 7.7, 19.27]], "relaxed_positions_A": [[-3.43, 5.15, 7.56], [-1.71, 6.86, 8.51], [-3.43, 3.44, 10.52], [-1.72, 5.15, 11.5], [-1.75, 3.45, 13.44], [-0.02, 5.15, 14.39], [-3.57, 5.09, 17.35], [-5.19, 6.92, 16.25], [-3.43, 8.58, 7.56], [-5.15, 3.43, 8.51], [-3.43, 6.87, 10.52], [-1.72, 8.59, 11.5], [-1.72, 6.87, 13.43], [-3.45, 1.72, 14.31], [-0.04, 8.63, 16.92], [-1.84, 6.83, 16.26], [0.0, 1.71, 7.56], [-5.15, 6.86, 8.51], [-3.43, 10.31, 10.52], [-5.15, 5.15, 11.5], [-5.17, 3.45, 13.41], [-3.45, 5.19, 14.39], [-3.49, 8.76, 17.14], [-5.17, 3.52, 16.1], [0.0, 5.15, 7.56], [1.73, 6.86, 8.51], [0.0, 3.44, 10.52], [1.72, 5.15, 11.5], [-5.17, 6.88, 13.42], [-3.46, 8.59, 14.36], [0.04, 5.32, 17.34], [1.66, 6.89, 16.09], [0.0, 8.58, 7.56], [-1.71, 3.43, 8.51], [0.0, 6.87, 10.52], [-1.72, 1.72, 11.5], [1.71, 6.87, 13.41], [-0.01, 1.73, 14.36], [-0.03, 1.65, 17.14], [-1.69, 3.57, 16.26], [-3.52, 1.8, 30.63], [-3.0, 4.85, 29.86], [-5.77, 3.92, 29.86], [-0.95, 2.67, 29.02], [-3.96, 3.1, 28.11], [-4.82, 5.67, 28.11], [-1.81, 5.25, 27.17], [-1.38, 8.25, 26.27], [-2.23, 2.24, 26.27], [-4.38, 4.39, 25.32], [-2.23, 6.54, 24.39], [-1.37, 3.96, 24.39], [-3.52, 1.81, 23.48], [-3.08, 4.8, 22.51], [-5.69, 3.96, 22.5], [-0.95, 2.66, 21.6], [-3.94, 3.1, 20.64], [-4.84, 5.64, 20.72], [-1.78, 5.23, 19.58], [-1.47, 8.35, 18.9], [-2.08, 2.08, 18.9], [1.63, 3.52, 30.63], [2.15, 6.56, 29.86], [-0.61, 5.64, 29.86], [-2.67, 7.82, 29.02], [1.2, 4.82, 28.11], [0.34, 7.39, 28.11], [-0.09, 0.09, 27.17], [0.34, 3.1, 26.27], [-3.95, 7.4, 26.27], [0.78, 6.11, 25.32], [-0.52, 1.38, 24.39], [-3.09, 9.11, 24.39], [1.63, 3.53, 23.49], [2.09, 6.53, 22.5], [-0.52, 5.69, 22.51], [-2.65, 7.82, 21.6], [1.25, 4.83, 20.72], [0.35, 7.39, 20.65], [-0.07, 0.06, 19.55], [0.31, 3.32, 18.91], [-3.88, 7.12, 18.9]], "largest_force_eV_per_A": 0.035}, "notes_on_the_results": {"warnings": ["TaAs has few states at its Fermi level, which its faces, strain or doping can therefore move, and it's calculated without spin–orbit coupling.", "The joined cell has rearranged, moving an atom of Ta in TaAs by 2.2 Å, and another search could end elsewhere.", "Alone, the slab of TaAs has rearranged, moving an atom of Ta by 2.1 Å, much as in the joined cell. Its bare levels are that slab's, and the work is measured against it.", "The new slab is one more start, and not a search of the face's reconstructions, and the second joined cell is one more placing. A lower joined cell would have a higher work, and could have another line-up and dipole. The comparison with measurements had each search's own bare slabs and joined cell, so it doesn't test a work that is found this way.", "The pairs of endings were ranked before this one was started again, and another could come first if it were too. The standard errors don't allow for that, or for a tie between endings.", "The two joined cells are within 0.15 J/m² of each other, so either may form."], "why_null": "Values of shortest_distance_across_A and bonding that aren't known to be sound are left out."}, "run_times": ["structure search with the learned potential PET-MAD and D3 (82 atoms): 240 s on 16 vCPUs (AMD EPYC).", "r²SCAN+rVV10 relaxation of a slab in our DFT code, 5 runs (40 to 82 atoms): 21 to 197 s each on 16 vCPUs (AMD EPYC).", "r²SCAN+rVV10 single point of a slab in our DFT code, 2 runs (82 atoms): 241 to 281 s each on 60 vCPUs (Intel Xeon).", "r²SCAN+rVV10 single point of a slab in our DFT code, 3 runs (40 to 42 atoms): 181 to 292 s each on 16 vCPUs (AMD EPYC, Intel Xeon).", "r²SCAN+rVV10 single point of a slab in our DFT code, 2 runs (82 atoms): 230 to 255 s each on 32 vCPUs (AMD EPYC, Intel Xeon).", "r²SCAN+rVV10 single point of a slab in our DFT code, 3 runs (40 to 42 atoms): 50 to 200 s each on 16 vCPUs (AMD EPYC, Intel Xeon).", "r²SCAN+rVV10 relaxation of a slab in our DFT code (40 atoms): 238 s on 8 vCPUs (Intel Xeon).", "search of a film's placings with the learned potential PET-MAD and D3 (82 atoms): 75 s on 16 vCPUs (AMD EPYC).", "r²SCAN+rVV10 relaxation of a slab in our DFT code (82 atoms): 462 s on 16 vCPUs (Intel Xeon)."]}